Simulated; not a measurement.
{"formula": "FeSc2S4", "space_group": "Fd-3m", "property": "surface energy and band edges", "of": {"face": "(1 0 0)", "terminations": ["Sc2S4, with Fe at 1.32 Å beneath it as cut", "Fe, with Sc2S4 at 1.32 Å beneath it as cut"]}, "method": {"name": "r²SCAN on a slab", "program": "dft"}, "notes": ["Those differ slightly, which adds to the error of any difference between the runs, and can by itself fail a check.", "The cut breaks 7.3 Sc–S (2.58 Å) and 3.6 Fe–S (2.35 Å) bonds per nm², for the two new faces together.", "The slab's two sides differ, so its energy and stress are their means, and any pair of numbers is in the order of the terminations.", "The slab is bare and stoichiometric. A learned potential (PET-OMat) chose its cut.", "The remaining notes are on the crystal's structure and ground state.", "r²SCAN can choose the wrong magnetic order, or give one to a crystal that really has none."], "caution": "Some of these results are doubtful; see the notes after them.", "structure": {"origin_choice": 2, "cell": {"a": 10.501}, "sites": [["Fe", "8a", 0.125, 0.125, 0.125], ["Sc", "16d", 0.5, 0.5, 0.5], ["S", "32e", 0.2544, 0.2544, 0.2544]], "relaxed_in": "r²SCAN", "starting_structure": "a measured one from the Crystallography Open Database", "slab": {"atoms": 56, "thickness_A": 21.1, "surface_cell": {"a": 7.41, "b": 7.4, "gamma": 90.0}}}, "values": {"mean_surface_energy_J_per_m2": null, "ionisation_energy_eV": null, "electron_affinity_eV": null}, "ground_state": {"method": "r²SCAN", "program": "dft", "energy_above_hull_meV_per_atom": 29, "magnetic_order": "antiferromagnetic"}, "notes_on_the_results": {"notes": ["As cut, the slab seems to have an electric field inside, from a polar cut or from charge that passes between its sides, and it wasn't relaxed. Another termination of this face needn't have one. Such a field tilts a slab's levels, and makes its energy depend on its thickness. So its figures are unreliable, and none is given as a value.", "The remaining notes are on the crystal's structure and ground state.", "In its magnetic order, a distortion strains the crystal by up to 0.5% and shifts atoms by up to 0.02 Å, which is averaged out in the structure that is given.", "Calculated moments can open a gap as narrow as this crystal's in one that is really a metal, as r²SCAN's do in TaSe₂, though a real gap may also be wider."], "on_the_method": {"known_error": "None applies, since it gives no value."}}, "run_times": {"this_property": ["The learned potential PET-OMat, first guess at the structure, which DFT may not use (28 atoms): 9 s on 4 vCPUs (Intel Xeon).", "The learned potential PET-OMat, screening and relaxations of candidate slabs, 4 runs: from 72 s (at most 96 atoms, 1 face) to 5.4 min (at most 200 atoms, 3 faces) on 16 vCPUs (AMD EPYC), summing to 11 min.", "r²SCAN single point, 18 runs (spin-polarised): from 27 s (28 atoms, 60 k-points) to 12 min (112 atoms, 8 k-points, cell with vacuum) on 16 vCPUs (AMD EPYC), summing to 54 min.", "r²SCAN single point, 2 runs (spin-polarised, cell with vacuum): 5.9 min (112 atoms, 32 k-points) and 8.1 min (84 atoms, 48 k-points) on 32 vCPUs (AMD EPYC).", "r²SCAN relaxation in a fixed cell, 6 runs (spin-polarised, cell with vacuum): from 2.9 min (56 atoms, 9 k-points, 6 steps) to 13 min (112 atoms, 6 k-points, 7 steps) on 16 vCPUs (AMD EPYC), summing to 35 min.", "r²SCAN single point with band energies, 3 runs (spin-polarised): from 27 s (28 atoms, 32 k-points, bands at 1 k-point) to 16 min (112 atoms, 8 k-points, bands at 17 k-points, cell with vacuum) on 16 vCPUs (AMD EPYC), summing to 24 min.", "r²SCAN single point with band energies (28 atoms, 18 k-points, bands at 1 k-point, spin-polarised): 49 s on 4 vCPUs (AMD EPYC).", "r²SCAN single point with band energies (84 atoms, 48 k-points, bands at 14 k-points, spin-polarised, cell with vacuum): 7.4 min on 32 vCPUs (AMD EPYC).", "HSE06 single point with band energies (28 atoms, 18 k-points, bands at 2 k-points, spin-polarised): 95 s on 32 vCPUs (AMD EPYC).", "HSE06 single point, with its SCF unconverged, 2 runs (56 atoms, 6 k-points, spin-polarised, cell with vacuum): 9.8 to 16 min each on 32 vCPUs (AMD EPYC).", "HSE06 single point, unfinished (56 atoms, 6 k-points, spin-polarised, cell with vacuum): 5.0 h on 32 vCPUs (AMD EPYC).", "r²SCAN relaxation in a fixed cell (84 atoms, 20 k-points, spin-polarised, cell with vacuum, 5 steps): 3.8 h on 16 vCPUs (AMD EPYC).", "HSE06 single point (56 atoms, 6 k-points, spin-polarised, cell with vacuum): 17 min on 16 vCPUs (AMD EPYC).", "Together these used 285 vCPU-hours.", "These runs were for 4 cuts of its faces together."]}}